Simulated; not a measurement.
{"formula": "YPt2Si2", "space_group": "I4/mmm", "property": "orbital make-up of the electronic states", "method": {"name": "r²SCAN, with Löwdin's projections of the states", "program": "our DFT code", "known_error": "In our tests on 61 crystals, our DFT code and VASP agreed within 0.05 eV on a centre and 1 point on a share nine times in ten, but another choice of orbitals often changes a share by 10 to 60% of itself, and typically moves a centre by 0.1 eV, or by 0.3 for an early metal's d and 0.7 for a metal's p."}, "notes": ["Our DFT code projects the states on free atoms' orbitals, made orthogonal by Löwdin's method, and our own script averages over energy, so counts and shares are approximate.", "A shell's centre is the mean energy of the middle 80% of its filled states, over all its element's atoms, and its marks are the means around their 10% and 90% points. Its count includes its share of the bonds, so a formally empty shell has one too.", "Energies are from the Fermi level, and states are counted down to −12 eV, or −17 for Y 4d and Si 3p. A shell may have gaps between its marks, so its centre is a mean and needn't be a level. Weight in a distant band can pull a mark far out, and the centre too.", "Densities of states are of both spins, and are converged to about 5%, except beside narrow peaks and in dips. Those at the Fermi level are averaged over about 0.1 eV, so beside a steep edge they take in its tail.", "The rest of the states lies in shells that aren't named, such as most elements' outer s, or in no orbital, as between the atoms. Most metals' empty p shells aren't projected on, so their neighbours' counts and shares take in part of that weight.", "The d shell of Y is wide enough to take in part of the neighbours' states, so its weight in the filled states and at the Fermi level can be too high.", "These states are calculated without spin–orbit coupling, which would split Pt 5d.", "The remaining notes are on the crystal's structure and ground state.", "A real form can lie above another if it is made at high pressure or temperature. DFT can also misrank two forms, as r²SCAN puts rutile above anatase, and hcp Co above bcc."], "caution": "The crystal's structure or ground state is in some doubt; see the notes after the results.", "structure": {"cell": {"a": 4.172, "c": 9.828}, "sites": [["Y", "2a", 0, 0, 0], ["Pt", "4d", 0, 0.5, 0.25], ["Si", "4e", 0, 0, 0.3814]], "relaxed_in": "r²SCAN", "starting_structure": "a calculated one from the Materials Project"}, "values": {"filled_shells": {"Y 4d": {"electrons_per_atom": 2.1, "centre_eV": -3.0, "lower_mark_eV": -8.4, "upper_mark_eV": -0.3}, "Pt 5d": {"electrons_per_atom": 9.0, "centre_eV": -4.36, "lower_mark_eV": -6.6, "upper_mark_eV": -1.9}, "Si 3p": {"electrons_per_atom": 3.0, "centre_eV": -4.48, "lower_mark_eV": -7.7, "upper_mark_eV": -0.9}}, "states_at_the_fermi_level_per_eV_per_atom": 0.54, "mean_states_per_eV_per_atom_in_ranges_from_the_fermi_level": {"−1.5 to 0 eV": 0.46, "−0.3 to 0 eV": 0.61, "0 to 0.3 eV": 0.42, "0 to 1.5 eV": 0.31}, "shares_at_the_fermi_level_percent": {"Pt 5d": 37, "Si 3p": 26, "Y 4d": 25, "the rest": 13}, "states_at_the_fermi_level_per_eV_per_atom_of_its_element": {"Y 4d": 0.66, "Pt 5d": 0.5, "Si 3p": 0.34}}, "ground_state": {"method": "r²SCAN", "program": "our DFT code", "energy_above_hull_meV_per_atom": 73, "magnetic_order": "none"}, "notes_on_the_results": {"notes": ["Within 1.5 eV of the Fermi level the density of states, per eV and atom and averaged over about 0.1 eV, is highest (0.66) at −0.40 eV. It stays above half of that from −0.97 to +0.42 eV. Within 1.5 eV of the Fermi level it is lowest (0.19) at the upper end of that range.", "The remaining notes are on the crystal's structure and ground state.", "The crystal lies 73 meV per atom above another structure of this formula, one from the Materials Project in space group P4/nmm."]}, "run_times": {"this_property": ["Our DFT code, r²SCAN single point with density of states (5 atoms, 9×9×9 k-mesh, 17×17×17 k-mesh for the density of states): 24 s on 4 vCPUs (AMD EPYC)."]}}